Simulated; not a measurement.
{"formula": "ZrRh", "space_group": "Pm-3m", "property": "plasma frequency and Fermi velocity", "method": {"name": "r²SCAN", "program": "The DFT code and BoltzTraP2 26.3.1", "known_error": "In our tests on 28 metals, its plasma frequencies missed the measured ones by 13% in the median and were mostly too high, most of all in the magnets Fe and FeSn, at 1.7 and 2.6 times the measured."}, "notes": ["BoltzTraP2 interpolated the bands from 204 irreducible k-points. The sums over the Fermi surface are at 300 K, without spin–orbit coupling. The plasma frequency is Drude's, unscreened. All electrons are taken to have one mean free path λ, which isn't calculated. Correlations that make electrons heavier are left out.", "The remaining notes are on the crystal's structure and ground state.", "A real form can lie above another if it is made at high pressure or temperature. DFT can also misrank two forms, as r²SCAN puts rutile above anatase, and hcp Co above bcc."], "caution": "The crystal's structure or ground state is in some doubt; see the notes after the results.", "values": {"plasma_frequency_eV": 6.97, "rms_fermi_velocity_1e5_m_per_s": 5.97, "resistivity_times_mean_free_path_1e-16_ohm_m2": 6.19}, "structure": {"cell": {"a": 3.281}, "sites": [["Zr", "1a", 0, 0, 0], ["Rh", "1b", 0.5, 0.5, 0.5]], "relaxed_in": "r²SCAN", "starting_structure": "a calculated one from the Materials Project"}, "ground_state": {"method": "r²SCAN", "program": "dft", "energy_above_hull_meV_per_atom": 77, "magnetic_order": "none"}, "notes_on_the_results": {"notes": ["On their own k-mesh, these sums have 0.92 states per eV and atom at the Fermi level.", "The remaining notes are on the crystal's structure and ground state.", "The crystal lies 77 meV per atom above another structure of this formula, one from the Materials Project in space group Pnma."]}, "run_times": {"this_property": ["r²SCAN single point with band energies, 3 runs (2 atoms, 1,372 k-points): from 4 s (bands at 85 k-points) to 6 s (bands at 204 k-points) on 4 vCPUs (AMD EPYC), summing to 15 s.", "BoltzTraP2, band interpolation and Boltzmann transport, 2 runs (2 atoms, 3 bands): 8 s (204 irreducible k-points) and 9 s (85 irreducible k-points) on 4 vCPUs (Intel Xeon).", "Together these used 2.1 vCPU-minutes."]}}